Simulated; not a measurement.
{"formula": "Cu3Au3Al2", "space_group": "Immm", "property": "plasma frequency and Fermi velocity", "method": {"name": "r²SCAN", "program": "The DFT code and BoltzTraP2 26.3.1", "known_error": "In our tests on 28 metals, its plasma frequencies missed the measured ones by 13% in the median and were mostly too high, most of all in the magnets Fe and FeSn, at 1.7 and 2.6 times the measured."}, "notes": ["BoltzTraP2 interpolated the bands from 278 irreducible k-points. The sums over the Fermi surface are at 300 K, without spin–orbit coupling. The plasma frequency is Drude's, unscreened. All electrons are taken to have one mean free path λ, which isn't calculated. Correlations that make electrons heavier are left out."], "structure": {"cell": {"a": 4.543, "b": 4.608, "c": 11.209}, "sites": [["Cu", "2a", 0, 0, 0], ["Cu", "4j", 0.5, 0, 0.3829], ["Au", "2c", 0.5, 0.5, 0], ["Au", "4j", 0.5, 0, 0.1408], ["Al", "4i", 0, 0, 0.2495]], "relaxed_in": "r²SCAN", "starting_structure": "a calculated one from the Alexandria database"}, "values": {"plasma_frequency_eV": 7.61, "rms_fermi_velocity_1e5_m_per_s": 10.7, "resistivity_times_mean_free_path_1e-16_ohm_m2": 9.27, "lowest_plasma_frequency_eV": 6.91, "highest_plasma_frequency_eV": 7.94, "resistivity_times_mean_free_path_along_best_axis_1e-16_ohm_m2": 8.61, "resistivity_times_mean_free_path_along_worst_axis_1e-16_ohm_m2": 10.6}, "ground_state": {"method": "r²SCAN", "program": "dft", "energy_above_hull_meV_per_atom": 76, "magnetic_order": "none"}, "notes_on_the_results": {"notes": ["The plasma frequency is 7.94 eV along a, 7.92 along b and 6.91 along c, with a root mean square of 7.61. On their own k-mesh, these sums have 0.28 states per eV and atom at the Fermi level.", "The resistivity times λ is 8.61 × 10⁻¹⁶ Ω m² along b, 8.83 along a and 10.6 along c, with a harmonic mean of 9.27."]}, "run_times": {"this_property": ["r²SCAN single point with band energies (8 atoms, 432 k-points, bands at 110 k-points): 34 s on 4 vCPUs (Intel Xeon).", "r²SCAN single point with band energies, 2 runs (8 atoms, 432 k-points): 13 s (bands at 278 k-points) and 15 s (bands at 320 k-points) on 16 vCPUs (Intel Xeon).", "BoltzTraP2, band interpolation and Boltzmann transport, 2 runs (8 atoms, 5 bands): 9 s (110 irreducible k-points) and 10 s (278 irreducible k-points) on 4 vCPUs (AMD EPYC).", "Together these used 11 vCPU-minutes."]}}